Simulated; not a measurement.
{"formula": "Ti2MnCoPt2Ga2", "space_group": "P-4m2", "property": "magnetocrystalline anisotropy and orbital moments", "method": {"name": "r²SCAN with spin–orbit coupling, in the projected form, by second variation, summed by tetrahedra", "program": "dft", "known_error": "On 20 ferromagnetic metals in our tests, given their measured structures and orders, it had the measured easy direction for 16 and the anisotropy constant within a factor of two for 10, but another order can reverse its sign. r²SCAN has no unique form for spins that can tilt. On 60 random magnets with small cells, in the DFT code but with smearing, older PAW data and coarser k-meshes, the spin–orbit part in its multicollinear form, which we trust less, differed from the projected form's by a median of 21%, and had the other sign for 6. In the projected form, second variation came within 10% of self-consistent runs for 56 of the 58 of those that had both."}, "notes": ["In the calculated order, spins are parallel out to 4.30 Å, and opposed in all of the Co–Mn pairs at 4.34 Å and in none of the Co–Co pairs at 6.08 Å. The real crystal's pattern can be another.", "With so heavy an element, second variation can be a third off a self-consistent result.", "The anisotropy is for 0 K, and includes the dipolar energy. We haven't tested the orbital moments against measurements.", "An element's sites are numbered as they come in the structure.", "The remaining notes are on the crystal's structure and ground state.", "r²SCAN puts the magnetic metals Cr, Fe and Co too low in energy beside many of their compounds, so one that has been made can seem unstable, most of all where that element is among its competing phases.", "r²SCAN can give a metal moments that are too large, or that the real one lacks, and can choose the wrong order."], "caution": "The crystal's structure or ground state is in some doubt; see the notes after the results.", "structure": {"cell": {"a": 4.298, "c": 6.208}, "sites": [["Ti", "2g", 0, 0.5, 0.255], ["Mn", "1a", 0, 0, 0], ["Co", "1c", 0.5, 0.5, 0.5], ["Pt", "1b", 0.5, 0.5, 0], ["Pt", "1d", 0, 0, 0.5], ["Ga", "2g", 0, 0.5, 0.7462]], "relaxed_in": "r²SCAN", "starting_structure": "a calculated one from the Open Quantum Materials Database"}, "values": {"anisotropy_constant_MJ_per_m3": -1.19, "anisotropy_energy_meV_per_magnetic_atom": -0.43, "easy_plane_at_right_angles_to": "c", "direction_is_clear_of_the_k_point_error": true, "spin_magnetisation_T": 0.13, "orbital_moments_μB": {"spins along c": {"Ti": 0.008, "Mn": 0.041, "Co": 0.037, "Pt1": 0.04, "Pt2": 0.003}, "spins along a": {"Ti": 0.014, "Mn": 0.033, "Co": 0.04, "Pt1": 0.018, "Pt2": -0.021}}}, "ground_state": {"method": "r²SCAN", "program": "dft", "energy_above_hull_meV_per_atom": 94, "magnetic_order": "ferrimagnetic", "kind_of_order_is_decided_in_this_method": false}, "notes_on_the_results": {"notes": ["Spin–orbit coupling is added to the collinear state by second variation. In r²SCAN the spin moments within atomic spheres are Ti −0.28, Mn 3.43, Co −1.71, Pt1 0.10 μB. The magnetic atoms are taken to be those of Mn and Co.", "The spins lie in the plane at right angles to c. Along c they cost 0.43 meV per magnetic atom more, so K = −1.19 MJ/m³, to within about 0.15 from the k-points and how they are summed.", "In meV per magnetic atom, the energy along a less that along c is made of −0.296 from spin–orbit coupling in second variation with smearing, −0.107 from removing the smearing and −0.023 from the dipolar fields between the atoms (without a sample's shape). Half the change in each element's spin–orbit energy is Ti −0.021, Mn +0.034, Co −0.004, Pt −0.207, Ga +0.020. That splits what two elements cause together equally between them, and would add up to the first part if second order were exact. Here the shares add up to −0.179, which is far from it, so they are at best a rough guide to which element causes the anisotropy.", "Orbital moments are means over a site's atoms, projected on orthogonalised (Löwdin) atomic orbitals, in second variation, and positive where parallel to the atom's spin.", "The anisotropy field 2|K|/M would be 23.6 T, but no field, magnetic hardness or energy product is given as a value where μ₀M is under 0.2 T.", "The dipolar part is summed over the spin density of the run without spin–orbit coupling. It leaves out each atom's field on itself, taking an atom to be all the points that lie nearest to it.", "In its projected form, r²SCAN sees the spin density only along the direction that is being tested, so a tilt of the spins away from that direction has no exchange field.", "The finest k-mesh has 11,664 points. The directions' energies are summed on it by tetrahedra, which have no smearing but converge more slowly with the k-mesh. The density, the spin and orbital moments and the elements' shares have a Gaussian smearing of 0.1 eV. The PAW data and the cutoff, of 627 eV, are the defaults of the DFT code.", "The remaining notes are on the crystal's structure and ground state.", "The magnetic order is undecided, since the lowest states are too close to rank with confidence."]}, "run_times": {"this_property": ["r²SCAN single point (8 atoms, 432 k-points, spin-polarised): 68 s on 4 vCPUs (Intel Xeon).", "NumPy and SciPy, dipolar sum over the spin density: 6 s on 4 vCPUs (Intel Xeon).", "r²SCAN single point with force-theorem magnetic anisotropy, continued from the converged state, 2 runs (8 atoms, 432 k-points, spin-polarised): 7.9 min (3,456-point k-mesh for the non-self-consistent bands) and 20 min (11,664-point k-mesh for the non-self-consistent bands) on 4 vCPUs (Intel Xeon).", "Together these used 2.0 vCPU-hours."]}}